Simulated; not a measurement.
{"formula": "SrMgNiH4", "space_group": "P2_13", "property": "point defect", "of": {"defect": "Ni vacancy"}, "method": {"name": "r²SCAN supercell at one k-point, searched from several starting structures in PBEsol, corrected for its size, and set against HSE06's band edges", "program": "VASP 6.6.1, with our DFT code for the band edges and the permittivity, and pydefect 0.10.1 for the correction"}, "notes": ["The remaining notes are on the crystal's structure and ground state.", "The gap in r²SCAN is typically 20 to 30% too narrow, by our tests."], "caution": "Some of these results are doubtful; see the notes after them.", "values": {"host_band_gap_eV": 2.8, "stable_charges": [0, -2], "further_charges_may_be_stable": true, "transition_levels": [{"charges": "0/-2", "above_valence_band_eV": 2.72, "below_conduction_band_eV": 0.08}], "formation_energy_with_fermi_level_at_valence_band_top_eV": {"0": 0.73, "-2": 6.16}, "formation_energy_with_fermi_level_in_mid_gap_eV": 0.73, "growth_for_these_energies": {"chemical_potentials_from_elements_at_0_K_eV": {"Ni": -0.21}, "in_equilibrium_with": ["solid SrH₂ from the Materials Project", "solid MgNi₂ from the Materials Project", "solid Mg₂Ni from the Materials Project"]}}, "structure": {"cell": {"a": 6.873}, "sites": [["Sr", "4a", 0.337, 0.337, 0.337], ["Mg", "4a", 0.652, 0.652, 0.652], ["Ni", "4a", 0.0612, 0.0612, 0.0612], ["H", "4a", 0.9279, 0.9279, 0.9279], ["H", "12b", 0.0398, 0.5816, 0.2337]], "relaxed_in": "r²SCAN", "starting_structure": "a measured one, of the deuterated compound, from the Crystallography Open Database"}, "ground_state": {"method": "r²SCAN", "program": "our DFT code", "energy_above_hull_meV_per_atom": 0, "magnetic_order": "none"}, "notes_on_the_results": {"notes": ["Charges from +2 to −2 were calculated, in a supercell of 56 atoms whose images lie 9.7 Å apart. There, at one mean-value k-point, away from Γ, VASP relaxed 17 defect structures with PBEsol, and then, with r²SCAN, the best at each charge that the defect held. A relaxation stops, often at its first step in the second functional, once it is predicted to gain under 4 meV more in the first or 8 meV in the second, and that gain is counted. One that runs out of steps may have up to 50 meV left. The size correction (after Kumagai and Oba) uses a static permittivity of 17.4.", "Aligned by the mean electrostatic potential, HSE06's valence-band top lies 0.59 eV below r²SCAN's, and its conduction-band bottom 0.10 eV above r²SCAN's, whose gap is 2.11 eV with the supercell's settings. Unless it is said below, a deep level stays put while those edges move, so its depth changes by that edge's shift.", "The level (0/−2) is where those two charges cross, but the charge −1 may be stable between them, since its hole might trap itself in so polar a crystal, and no distortion that would trap it was calculated. The charge of 0 may not be stable at all, since the state at a charge of −1 may lie lower.", "At a charge of 0, its 4 nearest H (at first 1.58 Å away) move by 0.2 to 0.4 Å outwards. At a charge of +2, one H atom nearby moves 1.9 Å, into the empty site, and then has 1 H at 0.79 Å. At a charge of −2, one H atom nearby moves 1.9 Å, into the empty site, and then has 3 H at 2.10 to 2.45 Å, 1 Mg at 2.24 Å and 2 Sr at 2.53 Å, while one other H atom moves 1.3 Å away from the site.", "By these energies the crystal can't form from H₂ at 1000 K and 1 bar (−0.71 eV for H), so the growth that needs the least of that gas is taken, whether or not it is the best.", "These further numbers aren't settled. With a calculated band mass of 2 free-electron masses, a hydrogen-like model would bind the hole at a charge of −1 by roughly 0.35 eV, though it doesn't hold for so tight an orbit.", "At a charge of +2, but for the move of the valence-band top to HSE06's, holes are bound hardly more deeply than in the perfect crystal, if at all, and may lie on the host. So that charge isn't counted. Whether a charge more positive than 0 is stable isn't known, since that turns on an energy that this method can't give.", "These numbers aren't settled, and are only for information. With the Fermi level at the valence-band top, the formation energy came out at 0.71 eV at a charge of +2 and 1.43 eV at +1. Counted from the valence-band top, the runs put the level (+2/0) at 0.01 eV.", "The level (0/−2) lies inside r²SCAN's own conduction band, and would leave the gap if it moved with that edge to HSE06's. The level (0/−2) lies so near the conduction-band bottom that the charge −2 may not be stable. At a charge of −2 it has in effect become H on Ni's site beside a vacancy of H. No barrier to that change was calculated, so a plain vacancy may persist, with other levels. Only the nearest neighbours are listed, so longer bonds may be left out. In such a compound of Ni, HSE06's gap may be too wide as well as too narrow, and the levels' depths err with it. The edges' error also passes into the formation energies of charged states, and of those with a shallow or localised carrier."], "on_the_method": {"known_error": "This sort of defect wasn't checked systematically, but donors' levels deeper than 0.1 eV were 0.4 eV from measured ones on average, and anion vacancies' 0.6 eV; formation energies were 0.5 eV off for Schottky and Frenkel pairs, nearly all in halides, and a like calculation of neutral oxygen vacancies was 0.8 eV off."}}, "run_times": {"this_property": ["Our DFT code, r²SCAN single point (28 atoms, 32 k-points): 11 s on 4 vCPUs (Intel Xeon).", "Our DFT code, HSE06 single point with band energies (28 atoms, 32 k-points, bands at 1 k-point): 54 s on 16 vCPUs (Intel Xeon).", "Our DFT code, r²SCAN single point with band energies (28 atoms, 54 k-points, bands at 4 k-points): 11 s on 4 vCPUs (Intel Xeon).", "Our DFT code, r²SCAN DFPT Γ-point phonons, permittivity and Born charges with their ground state (28 atoms, 54 k-points, further k-points of its own for the field's response): 38 s on 16 vCPUs (AMD EPYC).", "pydefect, finite-size charge corrections, 15 runs: 1 to 3 s each on 4 vCPUs, summing to 32 s.", "Its runs, timed or not, include those on the perfect crystal, and any on an element, but not those behind its hull of competing phases."]}}